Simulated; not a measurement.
{"formula": "SrTiV2O8", "space_group": "C2/m", "property": "dielectric response", "method": {"name": "r²SCAN perturbation theory, at 0 K", "program": "dft", "known_error": "In our tests against measurements, in r²SCAN, electronic permittivities under 5, in transition metals' compounds, were typically 10% off (4 crystals), and static ones from 20 to 40 were 16% off (20, mostly measured at room temperature)."}, "notes": ["The indices and the reflectance, at normal incidence, hold well below the gap and above the vibrations, and the polarisability is by Clausius and Mossotti's relation. A single permittivity is a mean over directions, and the single index and the reflectance follow from the mean electronic permittivity. The principal indices are listed lowest first, and the birefringence is their spread.", "Tensors have x along a and y in the plane of a and b, and a Born tensor is that of the atom at its site's listed position, with a row for each direction of the field. An element's sites are numbered in the structure's order.", "The listed frequencies are harmonic, at Γ and transverse, with each degenerate set given once. Stability away from Γ wasn't calculated.", "The remaining notes are on the crystal's structure and ground state.", "In our tests on thirteen oxides of pentavalent V, the gap in r²SCAN was from 13% narrower than the measured one to 30% wider, and more often wider."], "caution": "The crystal's structure or ground state is in some doubt; see the notes after the results.", "values": {"static_permittivity": 21.6, "electronic_permittivity": 4.21, "ionic_permittivity": 17.4, "refractive_index": 2.05, "principal_refractive_indices": [1.947, 2.071, 2.136], "birefringence": 0.189, "reflectance_below_the_gap": 0.119, "electronic_polarisability_Å3_per_formula_unit": 21.3, "static_permittivity_tensor": [[22.1, 0, -1.4], [0, 32.2, 0], [-1.4, 0, 10.7]], "electronic_permittivity_tensor": [[4.28, 0, 0.04], [0, 4.56, 0], [0.04, 0, 3.8]], "born_charges_e": [{"site": "Sr", "mean": 2.72, "tensor": [[2.42, 0, 0.45], [0, 2.4, 0], [-0.42, 0, 3.32]]}, {"site": "Ti", "mean": 6.86, "tensor": [[7.68, 0, -2.23], [0, 7.79, 0], [1.51, 0, 5.11]]}, {"site": "V", "mean": 4.31, "tensor": [[4.37, 0, 0.96], [0, 4.88, 0], [-0.28, 0, 3.68]]}, {"site": "O1", "mean": -2.4, "tensor": [[-4.67, 0, -1.9], [0, -0.91, 0], [-1.75, 0, -1.61]]}, {"site": "O2", "mean": -1.61, "tensor": [[-1.24, 0, 0.46], [0, -0.79, 0], [1.07, 0, -2.79]]}, {"site": "O3", "mean": -2.55, "tensor": [[-1.75, -1.71, 0.69], [-1.5, -4.14, 1.23], [0.21, 0.79, -1.75]]}], "infrared_active_frequencies_cm-1": [33, 92, 133, 138, 205, 213, 226, 256, 312, 327, 359, 391, 420, 439, 687, 737, 838, 937], "permittivity_that_each_adds": [2.28, 0.38, 1.02, 1.35, 0.45, 0.37, 3.76, 4.01, 0.11, 0.26, 0.16, 0.82, 0.34, 0.46, 0.75, 0.49, 0.35, 0.07], "other_optical_frequencies_cm-1": [123, 132, 174, 189, 241, 327, 371, 385, 394, 419, 453, 694, 748, 939, 968], "highest_polar_longitudinal_frequency_cm-1": 996}, "structure": {"cell": {"a": 8.569, "b": 5.608, "c": 7.175, "beta": 91.98}, "sites": [["Sr", "2a", 0, 0, 0], ["Ti", "2c", 0, 0, 0.5], ["V", "4i", 0.367, 0, 0.7182], ["O", "4i", 0.2213, 0, 0.5523], ["O", "4i", 0.2962, 0, 0.9287], ["O", "8j", 0.022, 0.2403, 0.3037]], "relaxed_in": "r²SCAN", "starting_structure": "a calculated one, made by putting other elements into a structure from the Materials Project or the Crystallography Open Database and relaxing it with the learned potential PET-OMat"}, "ground_state": {"method": "r²SCAN", "program": "dft", "energy_above_hull_meV_per_atom": 5, "magnetic_order": "none"}, "notes_on_the_results": {"notes": ["Of the 17.4 that the ions add to the mean permittivity, 4.01 comes from the vibration at 256 cm⁻¹ (kinetic energy 49% Ti and 48% O), 3.76 from that at 226 cm⁻¹ (67% Ti and 20% O) and 2.28 from that at 33 cm⁻¹ (55% Sr and 37% O). The polar vibrations' mean frequency, weighted by what each adds and taken over inverse squares, is 85 cm⁻¹.", "The lowest optical vibration's kinetic energy is 55% Sr and 37% O, and the highest one's 70% O and 30% V.", "The structure's symmetry forbids piezoelectricity.", "The remaining notes are on the crystal's structure and ground state.", "The crystal lies 5 meV per atom above another structure of this formula, one built by analogy with a form of SrTiP₂O₈, in space group C2/c."]}, "run_times": {"this_property": ["r²SCAN DFPT Γ-point phonons, permittivity and Born charges with their ground state (12 atoms, 96 k-points, further k-points of its own for the field's response): 34 s on 16 vCPUs (AMD EPYC)."]}}